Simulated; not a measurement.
{"formula": "TiO2", "space_group": "Pnma", "property": "band gap under pressure", "method": {"name": "r²SCAN, from cells of slightly less and more volume with the shape and atoms relaxed, at 0 K", "program": "dft", "known_error": "In our tests of r²SCAN on nine mostly stiff crystals without moments, the gap's dE/d ln V was on average 1.0 eV from the measured one and its dE/dP 7 meV per GPa, though a soft crystal's error per GPa can be many times that."}, "notes": ["The remaining notes are on the crystal's structure and ground state.", "A real form can lie above another if it is made at high pressure or temperature. DFT can also misrank two forms, as r²SCAN puts rutile above anatase, and hcp Co above bcc.", "The gap in r²SCAN is typically 20 to 30% too narrow, by our tests."], "caution": "Some of these results are doubtful; see the notes after them.", "structure": {"cell": {"a": 9.402, "b": 2.959, "c": 4.887}, "sites": [["Ti", "4c", 0.1365, 0.25, 0.0867], ["O", "4c", 0.2648, 0.25, 0.3785], ["O", "4c", 0.4736, 0.25, 0.7075]], "relaxed_in": "r²SCAN", "starting_structure": "a measured one from the Crystallography Open Database"}, "values": {"gap_slope_with_pressure_meV_per_GPa": null, "gap_slope_with_log_volume_eV": null, "least_direct_gap_slope_with_log_volume_eV": -2.0, "hydrostatic_bulk_modulus_GPa": 81.6}, "measured": ["Measured: bulk modulus 309 GPa (quasi-hydrostatic compression in a laser-heated diamond anvil cell)."], "ground_state": {"method": "r²SCAN", "program": "dft", "energy_above_hull_meV_per_atom": 57, "band_gap_eV": 2.95, "magnetic_order": "none"}, "notes_on_the_results": {"notes": ["With 2% less and more volume (steps of 0.02 in ln V), and the shape and atoms relaxed, the pressure changes by +1.63 and −1.63 GPa, which is a bulk modulus of 81.6 GPa. Each 1% of volume changes a by 0.44%, b by 0.13% and c by 0.44%.", "The r²SCAN gap changes by +38 meV when squeezed and by −28 meV when stretched. Those make no single slope, as the top of the valence bands moves to another k-point when stretched. The squeezed side alone gives a dE/d ln V of −1.89 eV and the stretched side −1.40, and neither counts as a result.", "The least direct gap changes by +39 meV when squeezed and by −41 meV when stretched, so its dE/d ln V is −2.00 eV and its dE/dP is 24.5 meV per GPa.", "The remaining notes are on the crystal's structure and ground state.", "The crystal lies 57 meV per atom above another structure of this formula, a measured one (COD 7206075) in space group I4_1/amd."]}, "run_times": {"this_property": ["r²SCAN relaxation in a fixed cell, 8 runs (12 atoms, 270 k-points): from 6 s (1 step) to 22 s (7 steps) on 16 vCPUs, summing to 81 s.", "r²SCAN single point with band energies, 3 runs (12 atoms, 64 k-points): from 10 s (bands at 74 k-points) to 11 s (bands at 75 k-points) on 4 vCPUs (AMD EPYC), summing to 32 s.", "Together these used 24 vCPU-minutes."]}}